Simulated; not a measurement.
{"formula": "Ba3Ru2Sn7", "space_group": "Cmmm", "property": "Mössbauer parameters", "of": {"nucleus": "119Sn"}, "method": {"name": "r²SCAN", "program": "dft", "known_error": "In our tests its isomer shifts missed 27 measured ones by 0.12 mm/s on average, and its splittings were typically a quarter off, and too large for tin(II)."}, "notes": ["The parameters are for atoms at rest. Velocities are for the γ ray of 23.87 keV. The splitting has the sign of eQVzz, for the excited level's tabulated quadrupole moment Q of −132 mb (Stone, IAEA, INDC(NDS)-0833, 2021). A site's number counts its element's sites in the structure's order.", "The isomer shift is against CaSnO₃ or SnO₂, from the density at the nucleus by a straight line that is fitted to the measured shifts of 27 sites. How well it ranks similar crystals hasn't been tested.", "Spin–orbit coupling is left out, which can move the gradients at and beside Sn. In our tests it moved some heavy elements' by next to nothing, and Bi's in Bi₂Se₃ by over half.", "Where the asymmetry is near 1, the signs and Vzz's axis say little."], "structure": {"cell": {"a": 4.921, "b": 28.212, "c": 4.965}, "sites": [["Ba", "2a", 0, 0, 0], ["Ba", "4j", 0, 0.3156, 0.5], ["Ru", "4i", 0, 0.1235, 0], ["Sn", "2c", 0.5, 0, 0.5], ["Sn", "4i", 0, 0.2168, 0], ["Sn", "4i", 0, 0.4081, 0], ["Sn", "4j", 0, 0.089, 0.5]], "relaxed_in": "r²SCAN", "starting_structure": "a calculated one from the Alexandria database"}, "values": {"sites": {"Sn1": {"isomer_shift_mm_per_s": 2.52, "quadrupole_splitting_mm_per_s": -0.79, "Vzz_1e21_V_per_m2": 9.55, "asymmetry": 0.09, "Vzz_axis": "along b"}, "Sn2": {"isomer_shift_mm_per_s": 2.12, "quadrupole_splitting_mm_per_s": -1.31, "Vzz_1e21_V_per_m2": 15.6, "asymmetry": 0.23, "Vzz_axis": "along a"}, "Sn3": {"isomer_shift_mm_per_s": 2.21, "quadrupole_splitting_mm_per_s": 2.78, "Vzz_1e21_V_per_m2": 29.2, "asymmetry": 0.99}, "Sn4": {"isomer_shift_mm_per_s": 2.19, "quadrupole_splitting_mm_per_s": -2.68, "Vzz_1e21_V_per_m2": 30.5, "asymmetry": 0.62, "Vzz_axis": "along a"}}, "mean_isomer_shift_mm_per_s": 2.22}, "ground_state": {"method": "r²SCAN", "program": "dft", "energy_above_hull_meV_per_atom": 118, "magnetic_order": "none"}, "notes_on_the_results": {"notes": ["At Sn3 the asymmetry is so near 1 that the quadrupole splitting and Vzz have no sign.", "By Löwdin's projections, Sn2's valence shell holds 1.41 s and 2.70 p electrons, of which the p orbital along the axis of Vzz holds 0.79 electrons, and the two across it 0.96 each on average; Sn3's valence shell holds 1.44 s and 2.48 p electrons, of which the p orbital along the axis of Vzz holds 0.66 electrons, and the two across it 0.91 each on average; Sn4's valence shell holds 1.44 s and 2.48 p electrons, of which the p orbital along the axis of Vzz holds 0.65 electrons, and the two across it 0.92 each on average. These counts move charge from anions to cations, so they compare only between sites with like neighbours, and to about 0.03 electron. In our tests such counts followed large changes of a gradient, but not always those of about 10%. In a few test crystals an s electron was worth about +3.6 mm/s of shift, and a p electron −0.4."]}, "run_times": {"this_property": ["r²SCAN single point with electric field gradients, 2 runs (12 atoms): 14 s (640 k-points) and 16 s (280 k-points) on 16 vCPUs (AMD EPYC).", "r²SCAN single point (12 atoms, 280 k-points): 30 s on 16 vCPUs (AMD EPYC).", "Together these used 16 vCPU-minutes."]}}